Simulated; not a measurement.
{"material": "amorphous Al₆₁Zr₂₂Hf₁₁Si₆ oxide", "family": "amorphous high-κ oxides", "design": {"base": "Al", "second": "Hf", "second_percent": 11, "third": "Si", "third_percent": 6, "fourth": "Zr", "fourth_percent": 22, "nitrogen": 0}, "nominal_atomic_percent": {"Al": 22.63, "Hf": 4.08, "O": 62.89, "Si": 2.23, "Zr": 8.16}, "method": "One cell of this glass, which learned potentials quenched from the melt and DFT then relaxed. One cell's values scatter about the glass's. Springs kept the hot anions from pairing. So fast a quench leaves more disorder than a real glass has, and the composition may really crystallise or unmix. VASP then calculated the cells in r²SCAN+rVV10 at one k-point, without spin. A cell counts as relaxed if no force is over 0.15 eV/Å. A learned potential proposes how the ions follow a strain or a field, and directions in which it slides are pinned. That can leave one cell's modulus a fifth too high. The moduli are Voigt's averages, an upper bound. Neighbours are counted within 1.32 times the cation's usual distance to its three nearest anions, and their means are over the cations. The mean bond length averages each kind of bond's median. The formation energy is from the elements' crystals and molecules, whose runs had their own cutoff and k-meshes, with no correction. The electrons' responses are plain r²SCAN's. The spectrum is of independent electrons on a finer mesh, with the empty bands raised by HSE06's shift. Tauc's line is fitted where α is 30,000 to 200,000 per cm, and no gap is given where it ends well below the cells' lowest transitions. The index is at 633 nm, from ε∞ in a finite field, with that spectrum's dispersion.", "check_against_measurements": {"summary": "Against measurements on dense films and bulk glasses of oxides and oxynitrides, this method's mean error, and its root-mean-square error in a change, were: density 1% low and 5% (45 cases); Young's modulus 18% low and 21% (29 cases); index 1% high and 3% (34 cases); dielectric constant κ 3% low and 37% (76 cases); Tauc gap 13% low and 23% (31 cases, and 1 with no value). Over amorphous materials of all sorts, they were 1% high and 2% for 50 bond lengths, and 1% high and 13% for 53 coordination numbers. No formation energy or thermal conductivity was compared.", "properties": {"density": {"bar": "met", "least_change_taken_as_resolved": "12%"}, "Young's modulus": {"bar": "missed, with an error in a change of 21% (23% among films), against a bar of 11% and 64% for predicting no change", "least_change_taken_as_resolved": "26%"}, "refractive index": {"bar": "missed, with an error in a change of 4.1% among films, against a bar of 3.5% and 19% for predicting no change", "least_change_taken_as_resolved": "7%"}, "dielectric constant κ": {"bar": "missed, with an error in a change of 37% (45% among films), against a bar of 15% and 90% for predicting no change", "least_change_taken_as_resolved": "57%"}, "Tauc gap": {"bar": "missed, with an error in a change of 23%, against a bar of 9% and 39% for predicting no change", "least_change_taken_as_resolved": "26%"}, "mean bond length": {"bar": "missed, with an error in a change of 2.7% among films, against a bar of 2% and 22% for predicting no change", "least_change_taken_as_resolved": "4%"}, "mean coordination number": {"bar": "missed, with an error in a change of 13% (15% among films), against a bar of 10% and 69% for predicting no change", "least_change_taken_as_resolved": "17%"}}}, "atoms_in_the_cell": {"Al": 22, "Hf": 4, "O": 61, "Si": 2, "Zr": 8}, "density_g_per_cm3": 4.53, "youngs_modulus_gpa": 129.661, "mean_coordination": 5.083, "mean_bond_length_angstrom": 1.923, "formation_energy_ev_per_atom": -3.372, "static_dielectric_constant": 12.442, "refractive_index": 1.849, "tauc_gap_ev": 5.701, "bulk_modulus_gpa": 93.043, "shear_modulus_gpa": 51.139, "electronic_dielectric_constant": 3.342, "hse06_gap_between_levels_at_gamma_ev": 5.623, "failures": [], "structure_from_the_learned_potential": {"cubic_cell_side_angstrom": 10.404, "positions_angstrom": {"Al": [[3.847, 3.272, 9.519], [5.75, 6.335, 2.118], [4.138, 3.969, 6.442], [5.463, 6.537, 5.293], [3.591, 7.104, 7.141], [4.619, 1.02, 6.165], [1.916, 3.472, 4.629], [0.87, 6.074, 6.079], [3.615, 7.568, 10.093], [2.844, 8.819, 3.185], [6.483, 7.065, 8.456], [9.073, 7.829, 6.642], [7.026, 2.959, 6.019], [7.27, 0.877, 3.519], [3.036, 5.786, 3.909], [4.522, 9.776, 8.689], [7.497, 3.818, 2.903], [8.85, 0.276, 6.111], [6.329, 4.219, 8.405], [1.914, 1.771, 7.617], [8.126, 5.266, 5.716], [9.225, 1.928, 1.353]], "Hf": [[1.791, 3.357, 1.682], [0.526, 7.791, 1.676], [8.291, 7.928, 3.687], [1.322, 5.703, 9.736]], "O": [[3.263, 1.841, 1.273], [2.615, 4.207, 10.34], [2.547, 3.189, 6.244], [6.939, 5.581, 9.365], [3.076, 6.499, 8.75], [9.932, 7.003, 10.231], [6.473, 0.252, 1.935], [5.422, 8.268, 9.27], [9.568, 6.459, 5.668], [5.467, 3.133, 10.239], [7.094, 2.666, 7.888], [7.22, 6.637, 4.895], [2.909, 0.765, 6.545], [4.526, 4.117, 8.137], [5.43, 0.385, 10.076], [4.506, 9.139, 2.662], [2.95, 4.099, 3.208], [0.14, 0.467, 5.633], [0.096, 8.342, 7.504], [3.375, 9.386, 10.116], [8.076, 1.72, 0.083], [1.822, 9.76, 2.078], [6.926, 7.711, 2.156], [7.787, 3.955, 4.582], [9.31, 6.63, 2.349], [4.79, 7.08, 0.896], [8.928, 3.597, 1.875], [7.672, 1.361, 5.335], [2.975, 1.83, 9.053], [2.08, 9.608, 4.561], [6.437, 2.44, 2.896], [9.983, 8.921, 3.154], [8.655, 0.1, 7.868], [4.927, 0.451, 4.56], [1.389, 5.135, 4.736], [6.918, 9.489, 3.973], [1.207, 0.127, 8.469], [5.495, 0.334, 7.545], [0.429, 2.609, 7.908], [0.817, 5.269, 7.678], [3.462, 8.864, 7.554], [2.208, 7.185, 3.094], [0.638, 4.998, 1.208], [6.95, 5.097, 1.833], [2.043, 7.214, 0.45], [8.985, 1.021, 2.883], [0.207, 9.439, 0.341], [8.058, 7.65, 8.004], [5.389, 6.921, 7.098], [9.735, 4.437, 9.463], [9.051, 4.135, 6.759], [5.212, 2.681, 5.881], [4.857, 6.022, 3.567], [4.755, 8.187, 5.01], [0.563, 1.821, 0.955], [6.602, 4.741, 6.62], [2.058, 7.345, 6.19], [7.713, 9.341, 10.136], [1.162, 2.323, 3.548], [3.872, 5.576, 5.708], [8.686, 9.021, 5.497]], "Si": [[10.111, 4.009, 7.929], [5.295, 9.374, 4.094]], "Zr": [[7.154, 0.957, 8.958], [9.461, 8.976, 9.202], [1.734, 9.42, 6.614], [6.016, 8.995, 0.837], [5.298, 1.781, 1.281], [1.88, 0.353, 0.037], [0.544, 0.329, 3.629], [8.838, 5.353, 0.733]]}}, "structure_relaxed_by_dft": {"cubic_cell_side_angstrom": 10.401, "positions_angstrom": {"Al": [[3.839, 3.28, 9.515], [5.751, 6.336, 2.12], [4.132, 3.972, 6.434], [5.455, 6.535, 5.291], [3.584, 7.103, 7.138], [4.617, 1.02, 6.152], [1.906, 3.471, 4.622], [0.866, 6.077, 6.08], [3.616, 7.565, 10.087], [2.847, 8.822, 3.185], [6.467, 7.054, 8.451], [9.063, 7.821, 6.646], [7.022, 2.958, 6.02], [7.268, 0.873, 3.514], [3.028, 5.79, 3.909], [4.519, 9.773, 8.683], [7.499, 3.821, 2.909], [8.85, 0.274, 6.109], [6.308, 4.197, 8.434], [1.917, 1.771, 7.605], [8.116, 5.262, 5.732], [9.219, 1.925, 1.349]], "Hf": [[1.789, 3.361, 1.68], [0.534, 7.784, 1.68], [8.301, 7.916, 3.696], [1.325, 5.706, 9.733]], "O": [[3.273, 1.863, 1.255], [2.615, 4.215, 10.342], [2.539, 3.189, 6.24], [6.921, 5.579, 9.365], [3.064, 6.502, 8.744], [9.942, 7.003, 10.236], [6.459, 0.252, 1.937], [5.415, 8.268, 9.263], [9.56, 6.455, 5.664], [5.48, 3.145, 10.207], [7.088, 2.658, 7.885], [7.213, 6.632, 4.9], [2.914, 0.762, 6.536], [4.51, 4.119, 8.129], [5.434, 0.382, 10.07], [4.507, 9.127, 2.661], [2.944, 4.102, 3.208], [0.139, 0.471, 5.622], [0.091, 8.33, 7.504], [3.373, 9.383, 10.112], [8.048, 1.708, 0.097], [1.833, 9.77, 2.078], [6.924, 7.71, 2.17], [7.783, 3.955, 4.589], [9.311, 6.628, 2.354], [4.792, 7.076, 0.893], [8.926, 3.59, 1.878], [7.666, 1.358, 5.335], [2.973, 1.838, 9.046], [2.079, 9.603, 4.56], [6.444, 2.441, 2.896], [9.979, 8.924, 3.146], [8.654, 0.088, 7.864], [4.937, 0.454, 4.549], [1.383, 5.136, 4.736], [6.931, 9.483, 3.971], [1.226, 0.129, 8.456], [5.494, 0.337, 7.538], [0.438, 2.609, 7.912], [0.818, 5.27, 7.677], [3.464, 8.862, 7.552], [2.201, 7.19, 3.094], [0.632, 5.005, 1.212], [6.952, 5.098, 1.841], [2.05, 7.21, 0.454], [8.983, 1.015, 2.876], [0.221, 9.437, 0.337], [8.045, 7.635, 8.002], [5.376, 6.914, 7.094], [9.737, 4.442, 9.465], [9.049, 4.13, 6.762], [5.206, 2.683, 5.877], [4.848, 6.024, 3.564], [4.762, 8.187, 5.01], [0.558, 1.833, 0.949], [6.6, 4.733, 6.637], [2.057, 7.345, 6.182], [7.716, 9.313, 10.146], [1.158, 2.325, 3.538], [3.864, 5.576, 5.702], [8.69, 9.017, 5.499]], "Si": [[10.111, 4.008, 7.932], [5.306, 9.37, 4.09]], "Zr": [[7.151, 0.947, 8.94], [9.458, 8.948, 9.211], [1.733, 9.415, 6.61], [6.014, 8.989, 0.839], [5.316, 1.794, 1.273], [1.883, 0.36, 0.031], [0.551, 0.328, 3.617], [8.838, 5.356, 0.743]]}}, "run_times": ["melt and quench on the learned potential PET-MAD-S 1.6 (with VASP's single points, to correct its pressure), 6 runs (97 to 100 atoms): 5,903 to 8,176 s each on 4 vCPUs (AMD EPYC).", "r²SCAN+rVV10 relaxation in VASP, 6 runs (97 to 100 atoms): 294 to 685 s each on 16 vCPUs (AMD EPYC, Intel Xeon).", "r²SCAN response to a field in VASP, 4 runs (97 to 100 atoms): 847 to 1,303 s each on 16 vCPUs (AMD EPYC, Intel Xeon).", "r²SCAN+rVV10 force constants in VASP, 4 runs (97 to 100 atoms): 555 to 756 s each on 16 vCPUs (AMD EPYC, Intel Xeon).", "r²SCAN+rVV10 elastic constants in VASP, 6 runs (97 to 100 atoms): 596 to 1,908 s each on 16 vCPUs (AMD EPYC, Intel Xeon).", "HSE06 levels in VASP, 4 runs (97 to 100 atoms): 166 to 215 s each on 16 vCPUs (AMD EPYC, Intel Xeon).", "r²SCAN optical spectrum in VASP, 4 runs (97 to 100 atoms): 426 to 908 s each on 16 vCPUs (AMD EPYC, Intel Xeon)."]}